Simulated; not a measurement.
{"material": "amorphous SiO₂/largely crystalline HfO₂ with an oxide layer of 75% Ba and 25% Nb", "family": "dipole layers between amorphous silica and largely crystalline hafnia", "design": {"dopant": "Nb", "codopant": "Ba", "share": 75}, "added_cations_1e14_per_cm2": {"Ba": 5.44, "Nb": 1.81}, "method": "Learned potentials made this structure. NEP89 quenched the two films, and PET-MAD relaxed them, and then, with every mass set to 25 u, melted the middle of the stack at 5000 K, held it at 3200 K for 4.5 ps, cooled it to 1400 K in 9 ps and then to 100 K, and relaxed it. r²SCAN at 500 eV (PAW, Γ point, dipole correction) then relaxed it for up to 12 steps, towards 0.12 eV/Å. Atoms tagged 0 stayed where the potentials put them, and those tagged 2 moved as one body. The undoped stacks' and crystalline oxides' values were calculated beforehand in the DFT code, with the same PAW files. A threshold shift is the vacuum step of a blank, which is the same stack with a layer of HfO₂, less this stack's.", "check_against_measurements": "This method missed its check: for six elements, differences between mean shifts were 0.32 V off, where 0.25 was allowed and predicting no change gives 0.44. That supports a large change's direction, and not its size. The other quantities are unchecked. No measured shift was compared for Ba. No measured shift was compared for Nb.", "limits": "There is no silicon channel, gate metal or fixed charge, and the layer was put at the interface by hand. The potentials have no explicit long-range electrostatics. PET-MAD's energies favour large dipoles more than r²SCAN's do, so it probably exaggerates differences between layers. The slab's free faces can set its gap. The melt's height is fixed by an assumed volume for each oxide, which the added thickness mostly repeats.", "note": "This is one small glass. Its step scatters from glass to glass by 0.6 to 1.2 V, depending on the layer, so only the mean of many is a prediction. A state's shares are as the DFT code divides it among the atoms, and another division would give other shares.", "zero_of_the_shifts": "The blank only adds HfO₂ to HfO₂, which should shift nothing, yet its vacuum step lies 0.26 ± 0.05 V from that of the stack with no layer, for an unknown cause. So the zero of these shifts is unsure by about that much, and those from the blank were mostly more negative than the measured ones.", "threshold_shift_of_all_cells_V": {"mean": -1.18, "standard_error": 0.075, "cells": 127, "mean_from_the_stack_with_no_layer": -0.92}, "r2SCAN": {"vacuum_step_hafnia_less_silica_eV": 1.173, "slab_gap_eV": 3.024, "highest_filled_state_shares": {"O": 0.95, "Si": 0.0, "Hf": 0.05, "Ba": 0.0, "Nb": 0.0}, "lowest_empty_state_shares": {"O": 0.37, "Si": 0.05, "Hf": 0.02, "Ba": 0.01, "Nb": 0.54}, "threshold_shift_V": -2.596, "largest_force_left_eV_per_angstrom": 0.098, "dopants": {"Ba": {"effective_coordination_number": 5.51, "oxygen_bond_angstrom": 2.706, "share_of_its_oxygens_on_Si": 0.62, "share_of_its_oxygens_on_Hf": 0.38}, "Nb": {"effective_coordination_number": 5.03, "oxygen_bond_angstrom": 1.941, "share_of_its_oxygens_on_Si": 0.36, "share_of_its_oxygens_on_Hf": 0.55}}, "Si_O_Si_bridges": 43, "oxygens_on_one_Si": 10, "O_O_bonds": 0}, "structure_from_the_learned_potentials": {"cell_angstrom": [10.5, 10.5, 30.0], "elements": "O O Si O O O O O O Si Si O Si Si Si O O O Si O O O Si O O O Si Si O O Si O O O Si O Si O O Si O O O O O Si O Si O Si Si O O Si Si Si O O O O O Si O O O O Si Si O O O O Hf Hf O Hf O O Hf O Hf O O Hf Hf O Hf O Hf O O O O O O Hf O O O O O Hf O Hf O O Hf Hf O O Hf O O O O O O O O O Hf O O O O Hf O O Hf Hf Hf O O Hf O Hf Hf O O O O O Hf O Ba O O O Ba Ba Ba O O Ba O O Nb O Nb Ba O O O", "tags": "1000010001111101010001000001111010010001110111011001110010010001001010101112121211112221212222111111221111212121222121221211221211112222222211221111111111111111111", "positions_angstrom": [[5.426, 4.428, 10.355], [2.27, 1.735, 8.55], [4.449, 5.534, 6.352], [8.019, 7.15, 5.36], [8.524, 3.012, 6.584], [10.202, 2.069, 11.002], [5.318, 6.712, 5.611], [0.569, 9.319, 8.8], [6.514, 10.289, 7.85], [2.884, 0.742, 9.709], [9.987, 7.25, 12.474], [5.82, 8.632, 9.901], [1.131, 1.713, 11.787], [0.152, 8.696, 15.222], [6.81, 8.898, 8.667], [8.83, 3.279, 13.732], [5.598, 1.404, 5.987], [8.333, 9.008, 9.293], [6.651, 0.181, 6.252], [6.735, 7.722, 7.558], [9.37, 0.597, 8.003], [0.244, 7.71, 13.852], [8.494, 4.187, 7.697], [1.124, 5.967, 8.475], [9.398, 8.479, 7.051], [2.342, 7.92, 7.329], [1.857, 1.486, 6.962], [9.754, 3.466, 10.322], [4.244, 1.273, 10.388], [1.807, 5.1, 13.516], [8.356, 4.366, 12.708], [7.057, 4.287, 8.397], [4.157, 4.42, 12.656], [2.818, 5.676, 6.258], [5.484, 4.293, 8.742], [2.071, 3.026, 11.793], [4.62, 2.615, 6.485], [8.17, 0.663, 5.815], [8.886, 5.684, 7.281], [5.181, 8.826, 11.508], [8.904, 8.344, 12.094], [3.64, 9.01, 11.73], [1.88, 10.378, 6.73], [5.894, 10.324, 11.953], [9.183, 5.798, 12.762], [1.17, 5.888, 10.175], [4.791, 5.529, 7.948], [2.554, 4.509, 12.252], [5.8, 7.591, 12.294], [1.972, 9.331, 7.964], [1.638, 6.504, 7.009], [0.306, 4.609, 10.603], [9.411, 9.751, 15.306], [5.522, 3.969, 11.941], [9.27, 1.555, 6.68], [6.573, 7.714, 5.938], [0.462, 7.046, 11.119], [0.367, 1.914, 6.403], [4.869, 4.063, 5.752], [8.402, 3.9, 11.104], [4.868, 2.918, 8.086], [9.285, 6.987, 6.398], [3.149, 9.836, 8.956], [6.742, 4.75, 12.696], [9.59, 3.572, 8.725], [6.321, 9.27, 5.465], [4.838, 1.077, 11.89], [9.541, 9.507, 8.307], [1.759, 0.584, 10.839], [3.066, 2.214, 6.165], [2.588, 5.513, 10.893], [0.346, 6.641, 6.007], [3.436, 1.872, 19.395], [4.988, 4.808, 20.35], [10.22, 0.499, 20.929], [3.23, 0.716, 23.103], [3.258, 0.493, 20.997], [8.48, 9.808, 22.624], [4.992, 9.545, 20.516], [6.729, 7.403, 24.638], [8.448, 4.855, 20.291], [8.376, 0.582, 19.072], [3.942, 1.849, 17.493], [6.768, 2.083, 19.385], [10.23, 5.964, 23.114], [3.226, 4.59, 24.588], [8.483, 3.299, 24.211], [4.0, 10.447, 15.427], [4.981, 8.551, 24.208], [6.823, 0.558, 21.044], [1.481, 7.08, 22.822], [4.978, 1.834, 22.818], [4.98, 7.082, 22.82], [3.228, 9.84, 24.571], [3.016, 3.828, 19.346], [8.418, 9.663, 20.509], [4.589, 6.081, 18.782], [0.337, 3.658, 19.324], [9.78, 1.672, 17.212], [10.197, 5.65, 21.046], [10.228, 7.402, 24.637], [3.23, 5.963, 23.114], [3.258, 8.524, 20.347], [1.496, 4.948, 20.336], [3.26, 5.718, 21.066], [6.689, 4.163, 18.985], [6.729, 5.966, 23.111], [10.163, 1.836, 19.208], [10.234, 2.149, 24.631], [6.754, 9.642, 16.406], [8.48, 8.554, 24.209], [5.154, 0.539, 19.186], [8.485, 4.558, 22.631], [1.484, 1.834, 22.812], [1.475, 9.805, 22.624], [3.288, 6.76, 16.445], [6.732, 9.846, 24.58], [9.054, 6.203, 18.753], [4.985, 9.806, 22.625], [10.235, 4.592, 24.589], [1.54, 9.754, 20.384], [3.23, 2.146, 24.638], [6.747, 5.722, 20.999], [1.472, 8.832, 18.491], [4.975, 4.556, 22.632], [4.979, 3.299, 24.213], [8.529, 2.855, 20.162], [6.73, 4.592, 24.582], [5.137, 0.143, 17.108], [8.405, 0.108, 17.035], [3.168, 7.477, 18.257], [1.552, 0.979, 19.192], [8.478, 7.082, 22.82], [10.232, 0.714, 23.104], [6.73, 2.152, 24.634], [1.48, 8.549, 24.209], [6.73, 0.717, 23.106], [3.232, 7.4, 24.64], [10.229, 9.844, 24.579], [8.481, 1.833, 22.818], [10.216, 8.485, 20.289], [1.403, 6.318, 18.852], [1.483, 3.298, 24.21], [1.48, 4.554, 22.629], [8.57, 0.216, 12.911], [3.686, 1.122, 13.018], [6.774, 1.509, 17.362], [0.094, 7.649, 16.477], [0.164, 3.693, 15.395], [4.04, 4.282, 16.823], [3.239, 7.44, 13.846], [4.605, 8.9, 18.043], [1.537, 9.547, 15.032], [7.413, 6.634, 10.737], [5.813, 2.386, 12.096], [0.811, 1.107, 13.236], [2.548, 0.682, 14.52], [8.881, 8.894, 18.102], [10.344, 7.629, 18.475], [6.748, 7.307, 17.845], [5.078, 2.777, 20.351], [2.249, 2.222, 15.364], [6.744, 8.573, 20.179]]}, "structure_after_r2SCAN": {"cell_angstrom": [10.5, 10.5, 30.0], "elements": "O O Si O O O O O O Si Si O Si Si Si O O O Si O O O Si O O O Si Si O O Si O O O Si O Si O O Si O O O O O Si O Si O Si Si O O Si Si Si O O O O O Si O O O O Si Si O O O O Hf Hf O Hf O O Hf O Hf O O Hf Hf O Hf O Hf O O O O O O Hf O O O O O Hf O Hf O O Hf Hf O O Hf O O O O O O O O O Hf O O O O Hf O O Hf Hf Hf O O Hf O Hf Hf O O O O O Hf O Ba O O O Ba Ba Ba O O Ba O O Nb O Nb Ba O O O", "tags": "1000010001111101010001000001111010010001110111011001110010010001001010101112121211112221212222111111221111212121222121221211221211112222222211221111111111111111111", "positions_angstrom": [[5.457, 4.496, 10.339], [2.27, 1.735, 8.55], [4.449, 5.534, 6.352], [8.019, 7.15, 5.36], [8.524, 3.012, 6.584], [10.263, 2.084, 11.012], [5.318, 6.712, 5.611], [0.569, 9.319, 8.8], [6.514, 10.289, 7.85], [2.923, 0.748, 9.702], [10.075, 7.309, 12.313], [5.816, 8.624, 9.87], [1.22, 1.745, 11.771], [0.578, 8.608, 14.9], [6.81, 8.898, 8.667], [8.939, 3.398, 13.762], [5.598, 1.404, 5.987], [8.331, 9.011, 9.28], [6.651, 0.181, 6.252], [6.735, 7.722, 7.558], [9.37, 0.597, 8.003], [0.585, 7.714, 13.498], [8.494, 4.187, 7.697], [1.124, 5.967, 8.475], [9.398, 8.479, 7.051], [2.342, 7.92, 7.329], [1.857, 1.486, 6.962], [9.796, 3.467, 10.326], [4.331, 1.295, 10.262], [1.862, 4.996, 13.464], [8.452, 4.434, 12.707], [7.057, 4.287, 8.397], [4.233, 4.419, 12.616], [2.818, 5.676, 6.258], [5.484, 4.293, 8.742], [2.185, 3.038, 11.604], [4.62, 2.615, 6.485], [8.17, 0.663, 5.815], [8.886, 5.684, 7.281], [5.265, 8.913, 11.467], [8.972, 8.404, 12.018], [3.738, 9.178, 11.658], [1.88, 10.378, 6.73], [6.024, 10.391, 11.826], [9.234, 5.89, 12.672], [1.207, 5.874, 10.139], [4.791, 5.529, 7.948], [2.621, 4.484, 12.191], [5.858, 7.672, 12.265], [1.972, 9.331, 7.964], [1.638, 6.504, 7.009], [0.374, 4.588, 10.581], [9.878, 9.669, 14.936], [5.612, 4.005, 11.908], [9.27, 1.555, 6.68], [6.573, 7.714, 5.938], [0.417, 7.072, 10.897], [0.367, 1.914, 6.403], [4.869, 4.063, 5.752], [8.458, 3.938, 11.104], [4.868, 2.918, 8.086], [9.285, 6.987, 6.398], [3.149, 9.836, 8.956], [6.809, 4.795, 12.696], [9.59, 3.572, 8.725], [6.321, 9.27, 5.465], [4.961, 1.138, 11.754], [9.541, 9.507, 8.307], [1.81, 0.582, 10.832], [3.066, 2.214, 6.165], [2.628, 5.562, 10.879], [0.346, 6.641, 6.007], [4.086, 1.751, 18.823], [5.632, 4.687, 19.786], [10.885, 0.36, 20.367], [3.88, 0.579, 22.536], [3.908, 0.376, 20.431], [9.13, 9.67, 22.057], [5.652, 9.438, 19.99], [7.379, 7.265, 24.07], [9.073, 4.712, 19.759], [8.999, 0.5, 18.608], [4.666, 1.787, 16.949], [7.403, 1.976, 18.849], [10.88, 5.826, 22.547], [3.876, 4.452, 24.021], [9.133, 3.162, 23.644], [4.419, 10.419, 14.998], [5.631, 8.413, 23.641], [7.423, 0.402, 20.483], [2.131, 6.942, 22.255], [5.628, 1.697, 22.25], [5.63, 6.944, 22.252], [3.878, 9.702, 24.004], [3.612, 3.681, 18.782], [9.03, 9.508, 19.957], [5.231, 5.943, 18.2], [0.954, 3.546, 18.668], [10.374, 1.5, 16.728], [10.84, 5.509, 20.47], [10.878, 7.264, 24.07], [3.88, 5.825, 22.547], [3.913, 8.415, 19.787], [2.13, 4.786, 19.803], [3.894, 5.591, 20.478], [7.367, 4.035, 18.443], [7.379, 5.829, 22.544], [10.808, 1.706, 18.708], [10.884, 2.012, 24.064], [7.341, 9.596, 15.748], [9.13, 8.416, 23.642], [5.79, 0.395, 18.614], [9.135, 4.421, 22.064], [2.134, 1.696, 22.245], [2.125, 9.668, 22.057], [3.748, 6.634, 15.993], [7.382, 9.708, 24.013], [9.656, 6.025, 18.186], [5.635, 9.669, 22.058], [10.885, 4.454, 24.021], [2.195, 9.657, 19.844], [3.88, 2.009, 24.07], [7.377, 5.608, 20.428], [2.065, 8.703, 17.984], [5.625, 4.418, 22.065], [5.629, 3.161, 23.645], [9.18, 2.728, 19.645], [7.38, 4.455, 24.015], [5.732, 0.017, 16.556], [8.966, -0.01, 16.63], [3.79, 7.364, 17.807], [2.206, 0.867, 18.625], [9.128, 6.945, 22.253], [10.882, 0.577, 22.537], [7.38, 2.015, 24.066], [2.13, 8.412, 23.642], [7.38, 0.579, 22.538], [3.882, 7.262, 24.073], [10.879, 9.706, 24.012], [9.131, 1.696, 22.25], [10.848, 8.326, 19.834], [2.018, 6.197, 18.357], [2.133, 3.161, 23.643], [2.13, 4.417, 22.062], [8.593, 0.24, 12.977], [3.818, 1.299, 12.851], [7.419, 1.391, 16.839], [0.537, 7.497, 16.071], [0.439, 3.718, 15.467], [4.457, 4.179, 16.216], [3.448, 7.391, 13.655], [5.217, 8.752, 17.415], [1.964, 9.444, 14.789], [7.469, 6.668, 10.736], [5.959, 2.434, 11.952], [0.99, 1.208, 13.246], [2.828, 0.682, 14.394], [9.438, 8.777, 17.742], [10.949, 7.471, 18.086], [7.369, 7.128, 17.28], [5.71, 2.664, 19.784], [2.583, 2.178, 15.317], [7.358, 8.429, 19.622]]}, "run_times": ["melt and quench of 2 cells with the learned potential PET-MAD, 64 runs (163 atoms): 2,901 to 10,385 s each on 4 vCPUs (AMD EPYC, Intel Xeon).", "r²SCAN relaxation, 127 runs (163 atoms): 127 to 1,508 s each on 16 vCPUs (AMD EPYC, Intel Xeon).", "HSE06 single point, 4 runs (163 atoms): 476 to 915 s each on 16 vCPUs (AMD EPYC, Intel Xeon)."]}